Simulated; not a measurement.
{"series": "β-hydride elimination, as the site changes (reaction: C(CH₃)₃* → H* + CH₂C(CH₃)₂(g); crystal: GaAs; face: (001)-β2(2×4); cover of the other sites: none; other atom's group: nothing)", "what_changes": "the site", "about": "These values are gathered from the members' own records, and the series may have further members that aren't given here. A pair of members is compared in the methods that have both. The methods disagree on it if two put it in opposite orders, each by more than any stated margin, and it's otherwise too close to tell if one is within that margin. Signs are counted likewise. A percentage is null where the mean size is within the margin. Agreement between methods doesn't show that they're right.", "quantities": [{"quantity": "the reaction energy, in eV", "methods_and_checks": ["Plane-wave PAW DFT on slabs in the DFT code, with no zero-point terms. A learned potential proposed the structures, r²SCAN+rVV10 converged them, and any other method is a single point on those. Too few measurements were found to check this sort of step. Against 2 barriers to ethylene's leaving from ethyl groups on Si(001), with and without Ge, with zero-point terms added and the lowest of our mechanisms for each, r²SCAN+rVV10 was off by 0.06 eV on average (3% of their mean size), and too high in 1. On the same structures the error was 0.17 eV (9%) in HSE06-D3(BJ), 0.16 eV (8%) in rev-vdW-DF2, 0.59 eV (31%) in RPBE. Both references rest on desorption peaks with an assumed prefactor, and are uncertain by about 15%. RPBE has no dispersion term, so can put a state that dispersion binds, as it does a large adsorbed molecule, far too high. The methods' agreement is therefore also counted without it."], "members": [{"member": "at a threefold atom at the trench's edge and the dimer atom that it bears (Ga–C(CH₃)₃ and bare As)", "r²SCAN+rVV10": 1.35, "HSE06-D3(BJ)": 1.5, "rev-vdW-DF2": 1.24, "RPBE": 0.42}, {"member": "at the two atoms of one dimer (As–C(CH₃)₃ and bare As)", "note": "Its own record lists a doubt.", "r²SCAN+rVV10": 1.46, "HSE06-D3(BJ)": 1.57, "rev-vdW-DF2": 1.31, "RPBE": 0.55}], "agreement": {"margin": 0.03, "all methods but RPBE": {"on_each_member's_sign": {"agree": 2, "disagree": 0}, "on_each_pair's_order": {"agree": 1, "disagree": 0}}, "all methods": {"on_each_member's_sign": {"agree": 2, "disagree": 0}, "on_each_pair's_order": {"agree": 1, "disagree": 0}}, "HSE06-D3(BJ) against r²SCAN+rVV10": {"on_each_member's_sign": {"agree": 2, "disagree": 0}, "on_each_pair's_order": {"agree": 1, "disagree": 0}, "mean_difference": 0.13, "mean_absolute_difference_as_percent_of_the_mean_size": 9.3, "mean_absolute_difference_in_changes_between_members_as_percent_of_their_mean_size": 36.4}, "rev-vdW-DF2 against r²SCAN+rVV10": {"on_each_member's_sign": {"agree": 2, "disagree": 0}, "on_each_pair's_order": {"agree": 1, "disagree": 0}, "mean_difference": -0.13, "mean_absolute_difference_as_percent_of_the_mean_size": 9.3, "mean_absolute_difference_in_changes_between_members_as_percent_of_their_mean_size": 36.4}, "RPBE against r²SCAN+rVV10": {"on_each_member's_sign": {"agree": 2, "disagree": 0}, "on_each_pair's_order": {"agree": 1, "disagree": 0}, "mean_difference": -0.92, "mean_absolute_difference_as_percent_of_the_mean_size": 65.5, "mean_absolute_difference_in_changes_between_members_as_percent_of_their_mean_size": 18.2}}}]}